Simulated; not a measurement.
{"material": "amorphous Sc₂Zr₂O₇ on GaN", "family": "amorphous insulators on GaN and silicon carbide", "design": {"channel": "GaN", "host": "Sc", "guest": "Zr", "share": 0.5, "nitrogen": 0}, "what": "one periodic stack of amorphous Sc₂Zr₂O₇ and GaN(0001), with two interfaces", "formula": "Ga120Sc20Zr20H18N120O79", "method": "Quenched from the melt with the learned potential PET-MAD, and partly relaxed in r²SCAN with the channel's inner planes held. The barriers use this stack's line-up, HSE06 edges for the channel, and dielectric-dependent PBE0 edges for the vibrating glass. The channel is two mirrored halves, whose backs are capped with hydrogen and face each other across a gap.", "check_against_measurements": {"summary": "Barriers for holes were compared with 18 photoemission values from three groups, mostly of simple oxides on GaN. A change of insulator within one group's values was 0.63 eV off, against 1.03 eV for predicting no change, but among the metal oxides alone it was hardly better than predicting no change. Barriers for electrons failed the same check (1.6 eV off, no better than no change), and oxynitrides, the interface's own dipole and the other properties are unchecked.", "properties": {"barrier for holes": {"bar": "missed, with an error in a change of 0.63 eV, where 0.5 was allowed and predicting no change gives 1.03", "least_change_taken_as_resolved": "0.65 eV"}}, "failed": {"barrier for electrons": "an error in a change of 1.63 eV, against a bar of 0.50 and 1.60 for predicting no change"}}, "known_limit": "Against 12 measured cases on GaN and SiC, ten of this method's conduction edges were within about 0.8 eV, as often high as low. MgO's was about 3 eV too low, and that of an oxide of Al and Ti 1.5 eV too high. So a change in the barrier for electrons between insulators was no better than predicting none.", "caveats": ["By our own rule, a cell is partly crystallised if its cations' strongest Bragg peak is over half a perfect crystal's. Glassy ones have 0.15 to 0.4 of it, and some lie between.", "The hybrid's gaps of these glasses can miss those of real films by about 2 eV either way. Silica's is 9.9 eV against a measured 8.9 (Afanas'ev and Stesmans, 2000), and MgO's barriers on GaN are 2.3 eV for holes and 0.1 for electrons, against a measured 1.2 and 2.8 (Supardan and colleagues, 2019)."], "against_photoemission": "This very pair wasn't compared. In the check's ZrO₂ on GaN, the insulator's conduction edge over the channel's valence edge is 0.32 eV below one group's measured value, and the barrier for holes is 0.75 eV above one group's measured value. This design may miss by another amount.", "quench_ps": 13.8, "partly_crystallised": false, "strongest_bragg_peak_of_the_cations": 0.351, "barriers_ev": {"electrons": 1.99, "holes": 0.653}, "r2scan_gap_at_one_k_point_ev": 2.215, "largest_force_left_ev_angstrom": 0.252, "structure_from_learned_potential": {"lattice_angstrom": [[9.567, 5.524, 0.0], [-9.567, 5.524, 0.0], [0.0, 0.0, 47.03]], "sites_fractional": [["Ga", 0.9975, 0.5025, 0.596], ["Ga", 0.1647, 0.8309, 0.5972], ["Ga", 0.0039, 0.9992, 0.5988], ["Ga", 0.167, 0.3335, 0.5959], ["Ga", 0.3309, 0.6651, 0.5955], ["Ga", 0.3353, 0.166, 0.5961], ["Ga", 0.4979, 0.4986, 0.5976], ["Ga", 0.6591, 0.8308, 0.5973], ["Ga", 0.4975, 0.9976, 0.5951], ["Ga", 0.6669, 0.336, 0.5963], ["Ga", 0.8341, 0.668, 0.5965], ["Ga", 0.8323, 0.1659, 0.5893], ["N", 0.1645, 0.665, 0.5823], ["N", 0.3314, 0.9982, 0.5827], ["N", 0.1668, 0.1662, 0.5834], ["N", 0.3337, 0.4998, 0.5826], ["N", 0.4972, 0.8324, 0.582], ["N", 0.5011, 0.335, 0.5826], ["N", 0.6648, 0.6666, 0.5838], ["N", 0.8324, 0.9972, 0.5846], ["N", 0.6653, 0.1669, 0.5824], ["N", 0.8317, 0.5008, 0.5825], ["N", 0.9989, 0.8332, 0.5826], ["N", 0.9995, 0.3339, 0.5827], ["Ga", 0.1666, 0.6671, 0.5412], ["Ga", 0.3321, 0.9993, 0.5413], ["Ga", 0.1666, 0.1661, 0.5418], ["Ga", 0.3343, 0.5003, 0.5413], ["Ga", 0.4996, 0.8328, 0.541], ["Ga", 0.4999, 0.3338, 0.5414], ["Ga", 0.6662, 0.6659, 0.5419], ["Ga", 0.8336, 0.9973, 0.5413], ["Ga", 0.6648, 0.1668, 0.5404], ["Ga", 0.8331, 0.5005, 0.5412], ["Ga", 0.9999, 0.8331, 0.5416], ["Ga", 0.0019, 0.3354, 0.5405], ["N", 0.0, 0.5, 0.5278], ["N", 0.1667, 0.8333, 0.5278], ["N", 0.0, 0.0, 0.5278], ["N", 0.1667, 0.3333, 0.5278], ["N", 0.3333, 0.6667, 0.5278], ["N", 0.3333, 0.1667, 0.5278], ["N", 0.5, 0.5, 0.5278], ["N", 0.6667, 0.8333, 0.5278], ["N", 0.5, 0.0, 0.5278], ["N", 0.6667, 0.3333, 0.5278], ["N", 0.8333, 0.6667, 0.5278], ["N", 0.8333, 0.1667, 0.5278], ["Ga", 0.0, 0.5, 0.4861], ["Ga", 0.1667, 0.8333, 0.4861], ["Ga", 0.0, 0.0, 0.4861], ["Ga", 0.1667, 0.3333, 0.4861], ["Ga", 0.3333, 0.6667, 0.4861], ["Ga", 0.3333, 0.1667, 0.4861], ["Ga", 0.5, 0.5, 0.4861], ["Ga", 0.6667, 0.8333, 0.4861], ["Ga", 0.5, 0.0, 0.4861], ["Ga", 0.6667, 0.3333, 0.4861], ["Ga", 0.8333, 0.6667, 0.4861], ["Ga", 0.8333, 0.1667, 0.4861], ["N", 0.1667, 0.6667, 0.4725], ["N", 0.3333, 1.0, 0.4725], ["N", 0.1667, 0.1667, 0.4725], ["N", 0.3333, 0.5, 0.4725], ["N", 0.5, 0.8333, 0.4725], ["N", 0.5, 0.3333, 0.4725], ["N", 0.6667, 0.6667, 0.4725], ["N", 0.8333, 1.0, 0.4725], ["N", 0.6667, 0.1667, 0.4725], ["N", 0.8333, 0.5, 0.4725], ["N", 0.0, 0.8333, 0.4725], ["N", 1.0, 0.3333, 0.4725], ["Ga", 0.1667, 0.6667, 0.4309], ["Ga", 0.3333, 1.0, 0.4309], ["Ga", 0.1667, 0.1667, 0.4309], ["Ga", 0.3333, 0.5, 0.4309], ["Ga", 0.5, 0.8333, 0.4309], ["Ga", 0.5, 0.3333, 0.4309], ["Ga", 0.6667, 0.6667, 0.4309], ["Ga", 0.8333, 1.0, 0.4309], ["Ga", 0.6667, 0.1667, 0.4309], ["Ga", 0.8333, 0.5, 0.4309], ["Ga", 0.0, 0.8333, 0.4309], ["Ga", 1.0, 0.3333, 0.4309], ["N", 0.0, 0.5, 0.4173], ["N", 0.1667, 0.8333, 0.4173], ["N", 0.0, 0.0, 0.4173], ["N", 0.1667, 0.3333, 0.4173], ["N", 0.3333, 0.6667, 0.4173], ["N", 0.3333, 0.1667, 0.4173], ["N", 0.5, 0.5, 0.4173], ["N", 0.6667, 0.8333, 0.4173], ["N", 0.5, 0.0, 0.4173], ["N", 0.6667, 0.3333, 0.4173], ["N", 0.8333, 0.6667, 0.4173], ["N", 0.8333, 0.1667, 0.4173], ["Ga", 0.0, 0.5, 0.3757], ["Ga", 0.1667, 0.8333, 0.3757], ["Ga", 0.0, 0.0, 0.3757], ["Ga", 0.1667, 0.3333, 0.3757], ["Ga", 0.3333, 0.6667, 0.3757], ["Ga", 0.3333, 0.1667, 0.3757], ["Ga", 0.5, 0.5, 0.3757], ["Ga", 0.6667, 0.8333, 0.3757], ["Ga", 0.5, 0.0, 0.3757], ["Ga", 0.6667, 0.3333, 0.3757], ["Ga", 0.8333, 0.6667, 0.3757], ["Ga", 0.8333, 0.1667, 0.3757], ["N", 0.1667, 0.6667, 0.3621], ["N", 0.3333, 1.0, 0.3621], ["N", 0.1667, 0.1667, 0.3621], ["N", 0.3333, 0.5, 0.3621], ["N", 0.5, 0.8333, 0.3621], ["N", 0.5, 0.3333, 0.3621], ["N", 0.6667, 0.6667, 0.3621], ["N", 0.8333, 1.0, 0.3621], ["N", 0.6667, 0.1667, 0.3621], ["N", 0.8333, 0.5, 0.3621], ["N", 0.0, 0.8333, 0.3621], ["N", 1.0, 0.3333, 0.3621], ["H", 0.3333, 1.0, 0.3404], ["H", 0.1667, 0.1667, 0.3404], ["H", 0.3333, 0.5, 0.3404], ["H", 0.5, 0.8333, 0.3404], ["H", 0.6667, 0.6667, 0.3404], ["H", 0.6667, 0.1667, 0.3404], ["H", 0.8333, 0.5, 0.3404], ["H", 0.0, 0.8333, 0.3404], ["H", 1.0, 0.3333, 0.3404], ["Ga", 0.0, 0.4969, 0.0007], ["Ga", 0.1645, 0.8329, 0.9998], ["Ga", 0.9993, 0.0, 0.998], ["Ga", 0.1683, 0.3332, 0.0005], ["Ga", 0.3334, 0.6658, 0.001], ["Ga", 0.3336, 0.1647, 0.0], ["Ga", 0.5048, 0.5023, 0.9993], ["Ga", 0.6698, 0.8334, 0.0008], ["Ga", 0.4995, 0.9983, 0.0004], ["Ga", 0.6665, 0.3344, 0.0009], ["Ga", 0.8348, 0.6684, 0.9998], ["Ga", 0.835, 0.1664, 0.9996], ["N", 0.166, 0.6671, 0.0135], ["N", 0.3325, 0.9975, 0.0132], ["N", 0.1665, 0.1652, 0.0132], ["N", 0.3353, 0.5004, 0.0135], ["N", 0.5002, 0.8332, 0.0139], ["N", 0.4995, 0.332, 0.0139], ["N", 0.6689, 0.6666, 0.0139], ["N", 0.835, 0.0017, 0.0134], ["N", 0.6667, 0.1656, 0.0131], ["N", 0.8348, 0.5006, 0.0136], ["N", 0.0008, 0.8344, 0.0135], ["N", 0.001, 0.3314, 0.014], ["Ga", 0.1667, 0.6671, 0.0552], ["Ga", 0.3332, 0.9997, 0.0551], ["Ga", 0.1663, 0.1659, 0.0548], ["Ga", 0.3339, 0.4999, 0.0551], ["Ga", 0.5003, 0.8335, 0.0553], ["Ga", 0.4997, 0.3332, 0.0552], ["Ga", 0.6669, 0.6663, 0.0552], ["Ga", 0.8343, 0.0005, 0.0549], ["Ga", 0.667, 0.1664, 0.055], ["Ga", 0.8337, 0.5004, 0.0552], ["Ga", 0.0001, 0.8337, 0.0549], ["Ga", 0.0002, 0.3329, 0.0553], ["N", 0.0, 0.5, 0.0688], ["N", 0.1667, 0.8333, 0.0688], ["N", 0.0, 0.0, 0.0688], ["N", 0.1667, 0.3333, 0.0688], ["N", 0.3333, 0.6667, 0.0688], ["N", 0.3333, 0.1667, 0.0688], ["N", 0.5, 0.5, 0.0688], ["N", 0.6667, 0.8333, 0.0688], ["N", 0.5, 0.0, 0.0688], ["N", 0.6667, 0.3333, 0.0688], ["N", 0.8333, 0.6667, 0.0688], ["N", 0.8333, 0.1667, 0.0688], ["Ga", 0.0, 0.5, 0.1104], ["Ga", 0.1667, 0.8333, 0.1104], ["Ga", 0.0, 0.0, 0.1104], ["Ga", 0.1667, 0.3333, 0.1104], ["Ga", 0.3333, 0.6667, 0.1104], ["Ga", 0.3333, 0.1667, 0.1104], ["Ga", 0.5, 0.5, 0.1104], ["Ga", 0.6667, 0.8333, 0.1104], ["Ga", 0.5, 0.0, 0.1104], ["Ga", 0.6667, 0.3333, 0.1104], ["Ga", 0.8333, 0.6667, 0.1104], ["Ga", 0.8333, 0.1667, 0.1104], ["N", 0.1667, 0.6667, 0.1241], ["N", 0.3333, 1.0, 0.1241], ["N", 0.1667, 0.1667, 0.1241], ["N", 0.3333, 0.5, 0.1241], ["N", 0.5, 0.8333, 0.1241], ["N", 0.5, 0.3333, 0.1241], ["N", 0.6667, 0.6667, 0.1241], ["N", 0.8333, 1.0, 0.1241], ["N", 0.6667, 0.1667, 0.1241], ["N", 0.8333, 0.5, 0.1241], ["N", 0.0, 0.8333, 0.1241], ["N", 1.0, 0.3333, 0.1241], ["Ga", 0.1667, 0.6667, 0.1657], ["Ga", 0.3333, 1.0, 0.1657], ["Ga", 0.1667, 0.1667, 0.1657], ["Ga", 0.3333, 0.5, 0.1657], ["Ga", 0.5, 0.8333, 0.1657], ["Ga", 0.5, 0.3333, 0.1657], ["Ga", 0.6667, 0.6667, 0.1657], ["Ga", 0.8333, 1.0, 0.1657], ["Ga", 0.6667, 0.1667, 0.1657], ["Ga", 0.8333, 0.5, 0.1657], ["Ga", 0.0, 0.8333, 0.1657], ["Ga", 1.0, 0.3333, 0.1657], ["N", 0.0, 0.5, 0.1793], ["N", 0.1667, 0.8333, 0.1793], ["N", 0.0, 0.0, 0.1793], ["N", 0.1667, 0.3333, 0.1793], ["N", 0.3333, 0.6667, 0.1793], ["N", 0.3333, 0.1667, 0.1793], ["N", 0.5, 0.5, 0.1793], ["N", 0.6667, 0.8333, 0.1793], ["N", 0.5, 0.0, 0.1793], ["N", 0.6667, 0.3333, 0.1793], ["N", 0.8333, 0.6667, 0.1793], ["N", 0.8333, 0.1667, 0.1793], ["Ga", 0.0, 0.5, 0.2209], ["Ga", 0.1667, 0.8333, 0.2209], ["Ga", 0.0, 0.0, 0.2209], ["Ga", 0.1667, 0.3333, 0.2209], ["Ga", 0.3333, 0.6667, 0.2209], ["Ga", 0.3333, 0.1667, 0.2209], ["Ga", 0.5, 0.5, 0.2209], ["Ga", 0.6667, 0.8333, 0.2209], ["Ga", 0.5, 0.0, 0.2209], ["Ga", 0.6667, 0.3333, 0.2209], ["Ga", 0.8333, 0.6667, 0.2209], ["Ga", 0.8333, 0.1667, 0.2209], ["N", 0.1667, 0.6667, 0.2345], ["N", 0.3333, 1.0, 0.2345], ["N", 0.1667, 0.1667, 0.2345], ["N", 0.3333, 0.5, 0.2345], ["N", 0.5, 0.8333, 0.2345], ["N", 0.5, 0.3333, 0.2345], ["N", 0.6667, 0.6667, 0.2345], ["N", 0.8333, 1.0, 0.2345], ["N", 0.6667, 0.1667, 0.2345], ["N", 0.8333, 0.5, 0.2345], ["N", 0.0, 0.8333, 0.2345], ["N", 1.0, 0.3333, 0.2345], ["H", 0.3333, 1.0, 0.2562], ["H", 0.1667, 0.1667, 0.2562], ["H", 0.3333, 0.5, 0.2562], ["H", 0.5, 0.8333, 0.2562], ["H", 0.6667, 0.6667, 0.2562], ["H", 0.6667, 0.1667, 0.2562], ["H", 0.8333, 0.5, 0.2562], ["H", 0.0, 0.8333, 0.2562], ["H", 1.0, 0.3333, 0.2562], ["O", 0.149, 0.8188, 0.6355], ["Zr", 0.6663, 0.8992, 0.7223], ["O", 0.5281, 0.7035, 0.8515], ["O", 0.1612, 0.832, 0.9585], ["O", 0.4749, 0.7588, 0.7385], ["O", 0.8169, 0.3399, 0.9129], ["O", 0.4819, 0.1888, 0.742], ["O", 0.676, 0.325, 0.6353], ["O", 0.2648, 0.6766, 0.6859], ["O", 0.9631, 0.3952, 0.6853], ["O", 0.0122, 0.1753, 0.9036], ["O", 0.3275, 0.8157, 0.9132], ["O", 0.503, 0.1613, 0.9138], ["Sc", 0.7526, 0.4658, 0.8308], ["O", 0.2706, 0.8603, 0.7441], ["Zr", 0.0931, 0.5812, 0.8168], ["O", 0.8255, 0.8764, 0.7392], ["O", 0.2238, 0.7711, 0.7995], ["Sc", 0.8391, 0.6998, 0.7186], ["O", 0.2596, 0.4265, 0.684], ["O", 0.3385, 0.3132, 0.9014], ["Zr", 0.5105, 0.8204, 0.9385], ["O", 0.2426, 0.6092, 0.8482], ["O", 0.9363, 0.4912, 0.8474], ["Zr", 0.6678, 0.6726, 0.6597], ["Zr", 0.8246, 0.005, 0.8971], ["Sc", 0.5607, 0.3805, 0.7189], ["O", 0.832, 0.8272, 0.9028], ["O", 0.4358, 0.9811, 0.6861], ["O", 0.8445, 0.6693, 0.9604], ["O", 0.4919, 0.7546, 0.7988], ["Sc", 0.9632, 0.4866, 0.8885], ["Sc", 0.3437, 0.7338, 0.7711], ["O", 0.6774, 0.5228, 0.6851], ["Sc", 0.5103, 0.2987, 0.8851], ["O", 0.9626, 0.2057, 0.7399], ["O", 0.5972, 0.0691, 0.8051], ["Zr", 0.0892, 0.379, 0.764], ["O", 0.6197, 0.291, 0.8519], ["Sc", 0.3404, 0.0312, 0.7167], ["O", 0.2365, 0.5379, 0.7927], ["Zr", 0.6275, 0.9146, 0.8236], ["O", 0.1982, 0.5564, 0.7383], ["Sc", 0.3456, 0.3355, 0.9438], ["O", 0.3512, 0.3783, 0.8239], ["O", 0.3178, 0.666, 0.6348], ["Zr", 0.1589, 0.6595, 0.9374], ["Sc", 0.8439, 0.5058, 0.7668], ["O", 0.6638, 0.0086, 0.9156], ["Zr", 0.146, 0.4916, 0.6606], ["O", 0.7836, 0.3284, 0.7437], ["Zr", 0.6593, 0.6712, 0.8805], ["O", 0.5043, 0.4876, 0.9608], ["O", 0.515, 0.7152, 0.9044], ["Zr", 0.9375, 0.0391, 0.7688], ["O", 0.6454, 0.5023, 0.9027], ["O", 0.3667, 0.1847, 0.6348], ["O", 0.9488, 0.6431, 0.8007], ["O", 0.9855, 0.9804, 0.9597], ["Sc", 0.9822, 0.8426, 0.9356], ["O", 0.0164, 0.9886, 0.6369], ["O", 0.9716, 0.4257, 0.7868], ["O", 0.8307, 0.8072, 0.6831], ["Zr", 0.4542, 0.8257, 0.6611], ["Sc", 0.3264, 0.007, 0.9343], ["O", 0.9908, 0.6908, 0.7437], ["Sc", 0.3936, 0.7549, 0.8743], ["O", 0.1504, 0.9075, 0.6974], ["O", 0.3324, 0.159, 0.9604], ["O", 0.33, 0.6816, 0.9613], ["O", 0.1749, 0.3497, 0.6348], ["O", 0.96, 0.6478, 0.687], ["Sc", 0.3813, 0.5683, 0.8237], ["O", 0.4061, 0.2261, 0.6881], ["O", 0.653, 0.8282, 0.9625], ["Zr", 0.8283, 0.4593, 0.6668], ["O", 0.4933, 0.4922, 0.6377], ["Sc", 0.7713, 0.5074, 0.9352], ["O", 0.1581, 0.9829, 0.9106], ["O", 0.5369, 0.7244, 0.6872], ["O", 0.021, 0.4917, 0.9616], ["O", 0.6781, 0.3378, 0.9613], ["Zr", 0.514, 0.1637, 0.6607], ["Sc", 0.0192, 0.321, 0.9375], ["Zr", 0.3692, 0.5773, 0.7146], ["O", 0.1163, 0.2352, 0.7847], ["O", 0.7095, 0.6028, 0.8473], ["Sc", 0.3313, 0.3263, 0.658], ["O", 0.7199, 0.0295, 0.6908], ["Sc", 0.1385, 0.7191, 0.7138], ["O", 0.1217, 0.4962, 0.9101], ["Zr", 0.0247, 0.8464, 0.6614], ["O", 0.7137, 0.54, 0.7417], ["O", 0.7992, 0.9862, 0.7975], ["Zr", 0.2303, 0.1811, 0.8135], ["Zr", 0.6698, 0.178, 0.937], ["O", 0.682, 0.2809, 0.6884], ["O", 0.759, 0.9592, 0.8591], ["O", 0.6718, 0.0568, 0.7447], ["Zr", 0.1804, 0.1354, 0.884], ["O", 0.976, 0.6374, 0.9143], ["O", 0.8283, 0.6644, 0.6363], ["Zr", 0.6213, 0.1874, 0.7695], ["O", 0.3455, 0.1428, 0.8626], ["O", 0.096, 0.1021, 0.846], ["Sc", 0.1008, 0.8197, 0.7773], ["O", 0.6188, 0.8073, 0.6359], ["O", 0.1741, 0.3319, 0.9604], ["Sc", 0.4713, 0.0993, 0.8355], ["O", 0.6872, 0.3683, 0.7925], ["O", 0.498, 0.0006, 0.9595], ["O", 0.4758, 0.9264, 0.8512], ["O", 0.8402, 0.1879, 0.9598], ["O", 0.4356, 0.4561, 0.7272], ["O", 0.0759, 0.9823, 0.7812], ["Sc", 0.8106, 0.2166, 0.7125], ["O", 0.3621, 0.1139, 0.8038], ["O", 0.5064, 0.9991, 0.6344], ["O", 0.9862, 0.4899, 0.635]]}, "structure_after_r2scan": {"lattice_angstrom": [[9.567, 5.524, 0.0], [-9.567, 5.524, 0.0], [0.0, 0.0, 47.03]], "sites_fractional": [["Ga", 0.9973, 0.5016, 0.5965], ["Ga", 0.1645, 0.8304, 0.5977], ["Ga", 0.0036, 0.9986, 0.599], ["Ga", 0.167, 0.3326, 0.5963], ["Ga", 0.3303, 0.6642, 0.5958], ["Ga", 0.3353, 0.1654, 0.5965], ["Ga", 0.498, 0.4983, 0.5981], ["Ga", 0.659, 0.8304, 0.5978], ["Ga", 0.4975, 0.9971, 0.5956], ["Ga", 0.6666, 0.3355, 0.5965], ["Ga", 0.834, 0.6677, 0.597], ["Ga", 0.8323, 0.1657, 0.5899], ["N", 0.1642, 0.6645, 0.5826], ["N", 0.3315, 0.9976, 0.5829], ["N", 0.1669, 0.1658, 0.5835], ["N", 0.3338, 0.4993, 0.5828], ["N", 0.4968, 0.8316, 0.5822], ["N", 0.501, 0.3347, 0.5828], ["N", 0.665, 0.6663, 0.584], ["N", 0.8322, 0.9969, 0.5845], ["N", 0.6653, 0.1665, 0.5826], ["N", 0.8319, 0.5007, 0.5828], ["N", 0.9989, 0.8325, 0.5829], ["N", 0.9995, 0.3337, 0.5829], ["Ga", 0.1666, 0.6672, 0.5415], ["Ga", 0.3322, 0.9993, 0.5416], ["Ga", 0.1667, 0.1661, 0.542], ["Ga", 0.3343, 0.5004, 0.5416], ["Ga", 0.4995, 0.8328, 0.5412], ["Ga", 0.4999, 0.3341, 0.5416], ["Ga", 0.6663, 0.6659, 0.5422], ["Ga", 0.8335, 0.9973, 0.5415], ["Ga", 0.6648, 0.1669, 0.5406], ["Ga", 0.8333, 0.5007, 0.5415], ["Ga", 0.0001, 0.833, 0.5419], ["Ga", 0.0019, 0.3354, 0.5408], ["N", 0.0, 0.5, 0.5278], ["N", 0.1667, 0.8333, 0.5278], ["N", 0.0, 0.0, 0.5278], ["N", 0.1667, 0.3333, 0.5278], ["N", 0.3333, 0.6667, 0.5278], ["N", 0.3333, 0.1667, 0.5278], ["N", 0.5, 0.5, 0.5278], ["N", 0.6667, 0.8333, 0.5278], ["N", 0.5, 0.0, 0.5278], ["N", 0.6667, 0.3333, 0.5278], ["N", 0.8333, 0.6667, 0.5278], ["N", 0.8333, 0.1667, 0.5278], ["Ga", 0.0, 0.5, 0.4861], ["Ga", 0.1667, 0.8333, 0.4861], ["Ga", 0.0, 0.0, 0.4861], ["Ga", 0.1667, 0.3333, 0.4861], ["Ga", 0.3333, 0.6667, 0.4861], ["Ga", 0.3333, 0.1667, 0.4861], ["Ga", 0.5, 0.5, 0.4861], ["Ga", 0.6667, 0.8333, 0.4861], ["Ga", 0.5, 0.0, 0.4861], ["Ga", 0.6667, 0.3333, 0.4861], ["Ga", 0.8333, 0.6667, 0.4861], ["Ga", 0.8333, 0.1667, 0.4861], ["N", 0.1667, 0.6667, 0.4725], ["N", 0.3333, 1.0, 0.4725], ["N", 0.1667, 0.1667, 0.4725], ["N", 0.3333, 0.5, 0.4725], ["N", 0.5, 0.8333, 0.4725], ["N", 0.5, 0.3333, 0.4725], ["N", 0.6667, 0.6667, 0.4725], ["N", 0.8333, 1.0, 0.4725], ["N", 0.6667, 0.1667, 0.4725], ["N", 0.8333, 0.5, 0.4725], ["N", 0.0, 0.8333, 0.4725], ["N", 1.0, 0.3333, 0.4725], ["Ga", 0.1667, 0.6667, 0.4309], ["Ga", 0.3333, 1.0, 0.4309], ["Ga", 0.1667, 0.1667, 0.4309], ["Ga", 0.3333, 0.5, 0.4309], ["Ga", 0.5, 0.8333, 0.4309], ["Ga", 0.5, 0.3333, 0.4309], ["Ga", 0.6667, 0.6667, 0.4309], ["Ga", 0.8333, 1.0, 0.4309], ["Ga", 0.6667, 0.1667, 0.4309], ["Ga", 0.8333, 0.5, 0.4309], ["Ga", 0.0, 0.8333, 0.4309], ["Ga", 1.0, 0.3333, 0.4309], ["N", 0.0, 0.5, 0.4173], ["N", 0.1667, 0.8333, 0.4173], ["N", 0.0, 0.0, 0.4173], ["N", 0.1667, 0.3333, 0.4173], ["N", 0.3333, 0.6667, 0.4173], ["N", 0.3333, 0.1667, 0.4173], ["N", 0.5, 0.5, 0.4173], ["N", 0.6667, 0.8333, 0.4173], ["N", 0.5, 0.0, 0.4173], ["N", 0.6667, 0.3333, 0.4173], ["N", 0.8333, 0.6667, 0.4173], ["N", 0.8333, 0.1667, 0.4173], ["Ga", 0.0, 0.5, 0.3757], ["Ga", 0.1667, 0.8333, 0.3757], ["Ga", 0.0, 0.0, 0.3757], ["Ga", 0.1667, 0.3333, 0.3757], ["Ga", 0.3333, 0.6667, 0.3757], ["Ga", 0.3333, 0.1667, 0.3757], ["Ga", 0.5, 0.5, 0.3757], ["Ga", 0.6667, 0.8333, 0.3757], ["Ga", 0.5, 0.0, 0.3757], ["Ga", 0.6667, 0.3333, 0.3757], ["Ga", 0.8333, 0.6667, 0.3757], ["Ga", 0.8333, 0.1667, 0.3757], ["N", 0.1667, 0.6667, 0.3621], ["N", 0.3333, 1.0, 0.3621], ["N", 0.1667, 0.1667, 0.3621], ["N", 0.3333, 0.5, 0.3621], ["N", 0.5, 0.8333, 0.3621], ["N", 0.5, 0.3333, 0.3621], ["N", 0.6667, 0.6667, 0.3621], ["N", 0.8333, 1.0, 0.3621], ["N", 0.6667, 0.1667, 0.3621], ["N", 0.8333, 0.5, 0.3621], ["N", 0.0, 0.8333, 0.3621], ["N", 1.0, 0.3333, 0.3621], ["H", 0.3333, 1.0, 0.3404], ["H", 0.1667, 0.1667, 0.3404], ["H", 0.3333, 0.5, 0.3404], ["H", 0.5, 0.8333, 0.3404], ["H", 0.6667, 0.6667, 0.3404], ["H", 0.6667, 0.1667, 0.3404], ["H", 0.8333, 0.5, 0.3404], ["H", 0.0, 0.8333, 0.3404], ["H", 1.0, 0.3333, 0.3404], ["Ga", 0.0023, 0.4992, 0.0003], ["Ga", 0.1669, 0.8355, 0.9996], ["Ga", 0.0003, 0.001, 0.9977], ["Ga", 0.1664, 0.3336, 0.0003], ["Ga", 0.3344, 0.669, 0.0006], ["Ga", 0.3336, 0.1656, 0.0001], ["Ga", 0.5026, 0.5018, 0.0007], ["Ga", 0.6695, 0.8343, 0.0006], ["Ga", 0.501, 0.0011, 0.9999], ["Ga", 0.669, 0.3362, 0.0007], ["Ga", 0.8384, 0.6717, 0.0006], ["Ga", 0.8358, 0.1681, 0.9997], ["N", 0.1674, 0.6693, 0.0136], ["N", 0.3344, 1.0, 0.0133], ["N", 0.1673, 0.1669, 0.0132], ["N", 0.3349, 0.5017, 0.0132], ["N", 0.5014, 0.8358, 0.014], ["N", 0.5006, 0.3331, 0.0139], ["N", 0.6688, 0.6668, 0.014], ["N", 0.8356, 0.0023, 0.0132], ["N", 0.6679, 0.168, 0.0132], ["N", 0.8367, 0.5022, 0.0136], ["N", 0.0035, 0.837, 0.0137], ["N", 0.0014, 0.3331, 0.0142], ["Ga", 0.1666, 0.6674, 0.055], ["Ga", 0.3333, 0.9998, 0.055], ["Ga", 0.1661, 0.1662, 0.0547], ["Ga", 0.3334, 0.5001, 0.055], ["Ga", 0.5002, 0.8339, 0.0552], ["Ga", 0.4998, 0.333, 0.0552], ["Ga", 0.667, 0.6668, 0.0553], ["Ga", 0.8343, 0.0007, 0.0547], ["Ga", 0.6669, 0.1667, 0.0549], ["Ga", 0.834, 0.5005, 0.0551], ["Ga", 0.0007, 0.8344, 0.055], ["Ga", 0.0001, 0.3331, 0.0553], ["N", 0.0, 0.5, 0.0688], ["N", 0.1667, 0.8333, 0.0688], ["N", 0.0, 0.0, 0.0688], ["N", 0.1667, 0.3333, 0.0688], ["N", 0.3333, 0.6667, 0.0688], ["N", 0.3333, 0.1667, 0.0688], ["N", 0.5, 0.5, 0.0688], ["N", 0.6667, 0.8333, 0.0688], ["N", 0.5, 0.0, 0.0688], ["N", 0.6667, 0.3333, 0.0688], ["N", 0.8333, 0.6667, 0.0688], ["N", 0.8333, 0.1667, 0.0688], ["Ga", 0.0, 0.5, 0.1104], ["Ga", 0.1667, 0.8333, 0.1104], ["Ga", 0.0, 0.0, 0.1104], ["Ga", 0.1667, 0.3333, 0.1104], ["Ga", 0.3333, 0.6667, 0.1104], ["Ga", 0.3333, 0.1667, 0.1104], ["Ga", 0.5, 0.5, 0.1104], ["Ga", 0.6667, 0.8333, 0.1104], ["Ga", 0.5, 0.0, 0.1104], ["Ga", 0.6667, 0.3333, 0.1104], ["Ga", 0.8333, 0.6667, 0.1104], ["Ga", 0.8333, 0.1667, 0.1104], ["N", 0.1667, 0.6667, 0.1241], ["N", 0.3333, 1.0, 0.1241], ["N", 0.1667, 0.1667, 0.1241], ["N", 0.3333, 0.5, 0.1241], ["N", 0.5, 0.8333, 0.1241], ["N", 0.5, 0.3333, 0.1241], ["N", 0.6667, 0.6667, 0.1241], ["N", 0.8333, 1.0, 0.1241], ["N", 0.6667, 0.1667, 0.1241], ["N", 0.8333, 0.5, 0.1241], ["N", 0.0, 0.8333, 0.1241], ["N", 1.0, 0.3333, 0.1241], ["Ga", 0.1667, 0.6667, 0.1657], ["Ga", 0.3333, 1.0, 0.1657], ["Ga", 0.1667, 0.1667, 0.1657], ["Ga", 0.3333, 0.5, 0.1657], ["Ga", 0.5, 0.8333, 0.1657], ["Ga", 0.5, 0.3333, 0.1657], ["Ga", 0.6667, 0.6667, 0.1657], ["Ga", 0.8333, 1.0, 0.1657], ["Ga", 0.6667, 0.1667, 0.1657], ["Ga", 0.8333, 0.5, 0.1657], ["Ga", 0.0, 0.8333, 0.1657], ["Ga", 1.0, 0.3333, 0.1657], ["N", 0.0, 0.5, 0.1793], ["N", 0.1667, 0.8333, 0.1793], ["N", 0.0, 0.0, 0.1793], ["N", 0.1667, 0.3333, 0.1793], ["N", 0.3333, 0.6667, 0.1793], ["N", 0.3333, 0.1667, 0.1793], ["N", 0.5, 0.5, 0.1793], ["N", 0.6667, 0.8333, 0.1793], ["N", 0.5, 0.0, 0.1793], ["N", 0.6667, 0.3333, 0.1793], ["N", 0.8333, 0.6667, 0.1793], ["N", 0.8333, 0.1667, 0.1793], ["Ga", 0.0, 0.5, 0.2209], ["Ga", 0.1667, 0.8333, 0.2209], ["Ga", 0.0, 0.0, 0.2209], ["Ga", 0.1667, 0.3333, 0.2209], ["Ga", 0.3333, 0.6667, 0.2209], ["Ga", 0.3333, 0.1667, 0.2209], ["Ga", 0.5, 0.5, 0.2209], ["Ga", 0.6667, 0.8333, 0.2209], ["Ga", 0.5, 0.0, 0.2209], ["Ga", 0.6667, 0.3333, 0.2209], ["Ga", 0.8333, 0.6667, 0.2209], ["Ga", 0.8333, 0.1667, 0.2209], ["N", 0.1667, 0.6667, 0.2345], ["N", 0.3333, 1.0, 0.2345], ["N", 0.1667, 0.1667, 0.2345], ["N", 0.3333, 0.5, 0.2345], ["N", 0.5, 0.8333, 0.2345], ["N", 0.5, 0.3333, 0.2345], ["N", 0.6667, 0.6667, 0.2345], ["N", 0.8333, 1.0, 0.2345], ["N", 0.6667, 0.1667, 0.2345], ["N", 0.8333, 0.5, 0.2345], ["N", 0.0, 0.8333, 0.2345], ["N", 1.0, 0.3333, 0.2345], ["H", 0.3333, 1.0, 0.2562], ["H", 0.1667, 0.1667, 0.2562], ["H", 0.3333, 0.5, 0.2562], ["H", 0.5, 0.8333, 0.2562], ["H", 0.6667, 0.6667, 0.2562], ["H", 0.6667, 0.1667, 0.2562], ["H", 0.8333, 0.5, 0.2562], ["H", 0.0, 0.8333, 0.2562], ["H", 1.0, 0.3333, 0.2562], ["O", 0.15, 0.8193, 0.636], ["Zr", 0.6705, 0.9107, 0.7275], ["O", 0.5308, 0.7098, 0.8505], ["O", 0.1684, 0.8392, 0.959], ["O", 0.4798, 0.7514, 0.7396], ["O", 0.8402, 0.3162, 0.9114], ["O", 0.4728, 0.1885, 0.7424], ["O", 0.6755, 0.326, 0.6354], ["O", 0.2654, 0.6759, 0.686], ["O", 0.9653, 0.4013, 0.687], ["O", 0.0216, 0.1707, 0.9032], ["O", 0.3344, 0.8249, 0.9134], ["O", 0.5098, 0.1789, 0.9138], ["Sc", 0.7692, 0.4842, 0.8306], ["O", 0.2712, 0.857, 0.7441], ["Zr", 0.098, 0.5826, 0.8169], ["O", 0.834, 0.8844, 0.7419], ["O", 0.2257, 0.7731, 0.7997], ["Sc", 0.8418, 0.7053, 0.7197], ["O", 0.2603, 0.4245, 0.6841], ["O", 0.3317, 0.3094, 0.9016], ["Zr", 0.5119, 0.8273, 0.9381], ["O", 0.2526, 0.6148, 0.8471], ["O", 0.949, 0.5058, 0.8487], ["Zr", 0.6679, 0.6738, 0.6607], ["Zr", 0.8296, 0.0069, 0.9007], ["Sc", 0.5618, 0.3794, 0.7199], ["O", 0.8346, 0.8296, 0.9067], ["O", 0.44, 0.9808, 0.6866], ["O", 0.8415, 0.6746, 0.9615], ["O", 0.4975, 0.7712, 0.7992], ["Sc", 0.954, 0.4952, 0.8904], ["Sc", 0.3476, 0.7391, 0.7706], ["O", 0.6764, 0.5229, 0.6854], ["Sc", 0.5127, 0.3143, 0.8842], ["O", 0.9562, 0.2047, 0.7436], ["O", 0.6298, 0.0915, 0.8096], ["Zr", 0.0999, 0.3817, 0.7646], ["O", 0.6395, 0.3114, 0.8546], ["Sc", 0.3414, 0.0304, 0.7169], ["O", 0.245, 0.5439, 0.7923], ["Zr", 0.6385, 0.9207, 0.8247], ["O", 0.2017, 0.5559, 0.7381], ["Sc", 0.3303, 0.3256, 0.9433], ["O", 0.368, 0.387, 0.8235], ["O", 0.3164, 0.6624, 0.635], ["Zr", 0.1611, 0.665, 0.9365], ["Sc", 0.8418, 0.502, 0.7665], ["O", 0.6657, 0.0138, 0.9167], ["Zr", 0.1465, 0.4895, 0.6609], ["O", 0.764, 0.3216, 0.7448], ["Zr", 0.6723, 0.6983, 0.8779], ["O", 0.5051, 0.482, 0.9611], ["O", 0.5181, 0.722, 0.9042], ["Zr", 0.9529, 0.0439, 0.7715], ["O", 0.6329, 0.5159, 0.9019], ["O", 0.3663, 0.1827, 0.635], ["O", 0.9494, 0.6409, 0.801], ["O", 0.9928, 0.9826, 0.9596], ["Sc", 0.9886, 0.8408, 0.9352], ["O", 0.0142, 0.9873, 0.6371], ["O", 0.9787, 0.4279, 0.7865], ["O", 0.8329, 0.8082, 0.6837], ["Zr", 0.4523, 0.8225, 0.6614], ["Sc", 0.3323, 0.0128, 0.9331], ["O", 0.991, 0.6885, 0.7438], ["Sc", 0.3967, 0.759, 0.8741], ["O", 0.1507, 0.9072, 0.6977], ["O", 0.3326, 0.162, 0.9605], ["O", 0.3353, 0.6884, 0.9614], ["O", 0.1746, 0.3474, 0.6351], ["O", 0.9602, 0.6499, 0.6872], ["Sc", 0.3894, 0.5757, 0.8224], ["O", 0.4094, 0.2272, 0.688], ["O", 0.649, 0.8232, 0.9625], ["Zr", 0.8278, 0.4626, 0.6667], ["O", 0.4941, 0.4924, 0.6379], ["Sc", 0.6843, 0.5194, 0.9426], ["O", 0.1661, 0.9874, 0.9094], ["O", 0.5363, 0.7229, 0.6871], ["O", 0.033, 0.4963, 0.9619], ["O", 0.6788, 0.3484, 0.9609], ["Zr", 0.5155, 0.1636, 0.6609], ["Sc", 0.0149, 0.3288, 0.9362], ["Zr", 0.3729, 0.5764, 0.7146], ["O", 0.1358, 0.2414, 0.7848], ["O", 0.7282, 0.6217, 0.8472], ["Sc", 0.3329, 0.3254, 0.6582], ["O", 0.7301, 0.039, 0.6957], ["Sc", 0.138, 0.7169, 0.7135], ["O", 0.1207, 0.5039, 0.9091], ["Zr", 0.0245, 0.8466, 0.6618], ["O", 0.7147, 0.5447, 0.7423], ["O", 0.8152, 0.9849, 0.8008], ["Zr", 0.2587, 0.1902, 0.8127], ["Zr", 0.6769, 0.19, 0.9361], ["O", 0.6847, 0.2829, 0.6883], ["O", 0.7588, 0.9325, 0.8631], ["O", 0.6484, 0.0455, 0.7507], ["Zr", 0.1804, 0.1351, 0.8821], ["O", 0.9972, 0.6606, 0.9144], ["O", 0.8286, 0.6635, 0.6368], ["Zr", 0.6036, 0.1864, 0.7733], ["O", 0.3567, 0.1562, 0.8601], ["O", 0.1115, 0.1108, 0.8429], ["Sc", 0.101, 0.816, 0.7771], ["O", 0.6195, 0.8075, 0.6361], ["O", 0.1707, 0.3316, 0.9605], ["Sc", 0.5001, 0.1169, 0.838], ["O", 0.6908, 0.3769, 0.7941], ["O", 0.5031, 0.0093, 0.9595], ["O", 0.4915, 0.9378, 0.8533], ["O", 0.841, 0.1931, 0.9606], ["O", 0.4332, 0.4526, 0.7285], ["O", 0.0971, 0.9901, 0.7826], ["Sc", 0.8144, 0.2287, 0.7135], ["O", 0.4103, 0.1377, 0.8021], ["O", 0.5069, 0.9981, 0.6347], ["O", 0.986, 0.4875, 0.6355]]}, "definitions": "The barrier for holes is the channel's valence edge less the insulator's, and that for electrons is the insulator's conduction edge less the channel's. By our own rule, the glass's valence edge passes over one filled level for every 20 anions, which in oxides usually puts it 0.2 to 0.7 eV under the highest, and with nitrogen can put it further. Its conduction edge passes over up to as many empty levels that are spread over fewer than ten atoms.", "run_times": ["r²SCAN and HSE06 on the channel's crystal (4 atoms): 11 s on 16 vCPUs (Intel Xeon).", "melt, quench and vibrations of the glass with PET-MAD, 6 runs (99 atoms): 992 to 1,340 s each on 4 vCPUs (Intel Xeon).", "r²SCAN relaxation of the glass in the DFT code, 6 runs (99 atoms): 78 to 622 s each on 16 vCPUs (AMD EPYC, Intel Xeon).", "levels of the glass in the DFT code, once with HSE06 and twice with dielectric-dependent PBE0, 6 runs (99 atoms): 232 to 508 s each on 16 vCPUs (AMD EPYC, Intel Xeon).", "melt and quench of the insulator on the channel with PET-MAD, 10 runs (287 atoms): 849 to 1,214 s each on 16 vCPUs (AMD EPYC, Intel Xeon).", "r²SCAN relaxation of the stack in the DFT code, 10 runs (377 atoms): 338 to 1,812 s each on 16 vCPUs (AMD EPYC, Intel Xeon)."]}